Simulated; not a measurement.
{"material": "amorphous Ti₈₅W₈Zr₇ oxide", "nominal_atomic_percent": {"O": 67.53, "Ti": 27.6, "W": 2.6, "Zr": 2.27}, "how_its_cells_were_made": "The learned potential PET-MAD-S 1.6 cooled 6 melts of about 102 atoms (starting temperature 2900 to 3100 K) at 64 to 68 K/ps, with its pressure corrected to DFT's, to 45% of their starting temperature, and then to 300 K in a few ps. VASP, in r²SCAN+rVV10 without spin, then relaxed each glass's atoms and volume at 0 K. Springs kept the hot anions from pairing. So fast a quench leaves more disorder than a real glass has, and the composition may really crystallise or unmix.", "cell": "Number 1 of 6. One cell's values scatter about the glass's.", "atoms_in_the_cell": {"O": 69, "Ti": 28, "W": 3, "Zr": 2}, "structure": {"method": "A learned potential's quench, last relaxed in r²SCAN+rVV10 by our DFT code.", "cubic_cell_side_angstrom": 10.651, "positions_angstrom": {"O": [[3.69, 2.88, 0.62], [1.05, 8.83, 6.87], [2.72, 2.95, 4.65], [1.66, 4.77, 10.04], [7.29, 0.34, 2.8], [6.76, 7.31, 3.2], [0.64, 0.06, 5.0], [9.92, 5.08, 9.12], [7.63, 3.23, 9.37], [0.56, 8.27, 0.89], [6.72, 6.18, 6.25], [6.2, 2.02, 0.96], [10.04, 4.13, 3.59], [0.45, 7.65, 4.83], [4.45, 0.72, 6.95], [1.24, 5.39, 6.8], [9.05, 9.35, 3.49], [9.59, 10.2, 7.01], [5.66, 4.68, 9.19], [6.22, 6.91, 0.51], [9.79, 1.67, 8.21], [1.74, 0.9, 7.59], [0.2, 1.64, 3.0], [2.09, 8.73, 3.22], [5.0, 2.37, 9.05], [10.05, 2.66, 0.05], [8.11, 8.99, 8.58], [7.15, 1.1, 7.61], [0.89, 7.33, 8.84], [9.89, 4.92, 1.15], [7.65, 9.04, 1.28], [9.98, 10.35, 1.51], [10.51, 9.88, 9.4], [9.04, 7.4, 0.04], [1.82, 6.21, 1.44], [6.41, 7.18, 8.78], [9.23, 7.16, 7.38], [5.52, 4.78, 3.53], [5.45, 9.72, 4.47], [4.34, 5.22, 0.57], [5.79, 3.45, 6.51], [3.21, 8.22, 5.9], [6.55, 4.43, 1.36], [9.85, 6.86, 2.68], [1.38, 1.21, 0.38], [3.64, 6.41, 8.27], [1.43, 3.52, 1.93], [7.7, 8.57, 5.47], [9.18, 3.89, 7.07], [5.79, 8.9, 7.0], [1.64, 5.31, 4.23], [2.77, 1.1, 2.73], [8.91, 1.52, 4.86], [3.43, 9.11, 8.31], [5.89, 9.57, 10.22], [3.08, 10.64, 4.87], [3.99, 5.21, 5.69], [3.71, 7.69, 10.57], [8.65, 2.4, 2.29], [3.57, 0.59, 9.73], [2.59, 9.69, 0.72], [7.97, 0.52, 10.27], [9.51, 5.56, 5.41], [7.54, 3.78, 4.63], [4.16, 7.17, 2.47], [5.23, 1.95, 3.72], [2.92, 3.29, 7.32], [0.46, 2.57, 5.71], [4.77, 10.64, 1.65]], "Ti": [[10.24, 8.69, 7.96], [3.44, 1.55, 8.09], [7.24, 7.75, 7.08], [2.57, 4.53, 0.81], [0.2, 0.98, 6.74], [5.68, 6.19, 2.19], [4.47, 9.66, 6.17], [9.16, 0.63, 3.28], [2.69, 7.88, 1.68], [7.16, 8.96, 3.85], [4.47, 0.4, 3.44], [10.1, 5.54, 7.32], [6.39, 2.72, 8.03], [3.08, 1.13, 0.87], [7.34, 8.07, 10.25], [9.35, 3.26, 9.07], [0.69, 10.15, 0.31], [4.06, 9.42, 10.04], [4.95, 6.29, 9.59], [8.42, 0.24, 8.51], [9.28, 3.36, 5.16], [5.43, 3.6, 0.05], [6.7, 0.2, 0.9], [6.0, 4.82, 5.36], [1.63, 1.47, 4.17], [1.76, 9.11, 4.96], [9.43, 8.53, 1.74], [2.5, 7.69, 7.71]], "W": [[2.52, 4.28, 5.88], [0.01, 6.09, 4.11], [10.27, 3.29, 1.75]], "Zr": [[0.28, 6.36, 10.59], [6.69, 3.01, 2.81]]}}, "density": {"method": "The volume that VASP's r²SCAN+rVV10 gave after the learned potential's quench.", "known_error": "It was 4% from the measured density (root mean square) in 45 oxide glasses and dense films.", "g_per_cm3": 4.37}, "thermal_conductivity": {"method": "Calculated by the harmonic theory of Allen and Feldman, in r²SCAN+rVV10 without spin, by our plane-wave PAW DFT code. That relaxed the cell's atoms again at its volume, to 0.003 eV/Å, and found its force constants by perturbation theory, at 500 eV and Γ. They were interpolated to 4×4×4 wavevectors, with the long-ranged forces of the Born charges. A mode's diffusivity sums its couplings to the others by the heat flux, and we gave that sum's delta function a Gaussian's standard deviation of 1.2 meV, which is four spacings of the lower half of the modes. The modes have Bose–Einstein statistics, and the structure is frozen at every temperature. Anharmonicity, the long free paths of sound waves, any electrons' heat and a film's interfaces are left out.", "known_error": "It usually reads low, and it failed its check on films. For about 55 bulk oxide glasses at room temperature, it gave a median 0.8 of the measured value, and 0.65 to 1.1 for eight in ten. About a quarter of those were measured as diffusivities, which we multiplied by our own heat capacities. For 19 oxide and nitride films the median was 0.8 too, but that range was 0.5 to 1.6, and it predicted the changes between one laboratory's films no better than assuming none. In–Zn and In–Ga–Zn oxides read 0.45 to 0.75, and no oxide of Hf or Zr could be checked. Other temperatures are nearly unchecked, and the cold values can be much lower still, as Si₃N₄'s was at 100 K.", "at_300_k_w_per_m_k": 1.08, "along_x_y_and_z_at_300_k_w_per_m_k": [1.08, 1.1, 1.05], "by_temperature_w_per_m_k": {"100 K": 0.47, "150 K": 0.699, "200 K": 0.868, "250 K": 0.99, "300 K": 1.08, "400 K": 1.19, "500 K": 1.25, "600 K": 1.29}}, "dielectric_response": {"method": "Perturbation theory in r²SCAN+rVV10 by our DFT code, on a shifted 2×2×2 mesh, with the ions' part from the harmonic modes at Γ. One soft mode can dominate that part in a cell.", "known_error": "These weren't themselves checked against measurements. In 356 oxide cells both constants were a median 2% above those of a method in VASP, whose static constant erred by about 25% against measured oxides. That one was 1.6 to 1.8 times too high for five of nine films with much La or Zr, and only 0.4 to 0.6 of the four highest measured constants, those of Nb₂O₅, SrTa₂O₆, LaLuO₃ and a bismuth borate.", "electronic_dielectric_constant": 5.34, "static_dielectric_constant": 26.3, "mean_born_charges_e": {"O": -2.61, "Ti": 5.33, "W": 6.61, "Zr": 5.58}}, "run_times": ["r²SCAN+rVV10 relaxation, perturbation theory with a field and Allen–Feldman sums in our DFT code (102 atoms): 601 s on 16 vCPUs (AMD EPYC)."]}